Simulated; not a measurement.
{"title": "A matched pair for the selective deposition of Ru: Ru(tmm)(CO)₃, with nPrCOOH as the inhibitor, on Ru(0001) and on SiOCH", "precursor": "Ru(tmm)(CO)₃ [tricarbonyl(trimethylenemethane)ruthenium]", "inhibitor": "nPrCOOH [butanoic acid]", "co-reactant": "H₂ [hydrogen]", "series": ["Selective deposition: Ru(tmm)(CO)₃ [tricarbonyl(trimethylenemethane)ruthenium], after each inhibitor, on two surfaces. The first is bare Ru(0001), and the second is methylated amorphous SiO₂ (a model of SiOCH), with 2.8 Si–CH₃ and 1.4 OH per nm²"], "method": "Plane-wave PAW DFT, on periodic slabs. Learned potentials quenched any glass and proposed the poses and paths, and r²SCAN+rVV10 refined the lowest, so it gives the structures, bond lengths and charges. The other functionals' energies are single points on those structures, with hybrids only where the slab has a gap. A lower pose or path may exist, and only a few sorts of first reaction were searched. On a layer those were up to three sorts at what is left of the surface, and one attack on the inhibitor.", "known_errors": "Such calculations failed our test of whether they predict a measured selectivity. A kinetic rule, which we fixed beforehand, turned their energies into a call of growth on one surface, on the other, or with no selectivity. It was right for 22 of 50 published cases (44%), where always saying “no selectivity” is right for 25. Of the 25 selective cases it got 6 and had 3 backwards, and it called 9 of the other 25 selective. Where all the functionals agreed it was right for 19 of 38. On 24 further cases it got 11, as does that same guess. This tests the slabs, the energies and that rule together, and says nothing of any one energy's accuracy. The simpler comparisons of rates that are given here weren't tested themselves, and neither they nor the methods' agreement should be read as a forecast of whether or where a film grows. Each surface is one small, ideal patch, which is taken to stay as it is. A rate is that of the most reactive site that was found, however scarce, so a face with few such sites can seem as reactive as one with many. Steps, grain boundaries, dirt, later reactions, the precursor's decomposition in the gas and the growth of nuclei are left out, so a ratio of first steps' rates isn't a film's selectivity. This method's transition states missed our check against measurements: r²SCAN+rVV10 put 18 of 19, mostly of small molecules on silicon and metals, lower against the gas than experiments do, and was off by 0.38 eV on average (76% of their mean size, or 3.7 decades in a rate at 250 °C), and rev-vdW-DF2 by 0.30 eV (59%). A second check judged r²SCAN+rVV10's mean errors by pass marks that we fixed beforehand. Its measurements are mostly of small molecules, and its desorptions mostly of weakly bound ones, near 200 K. The 55 free-energy barriers to desorption from metals were 22% off, mostly too high, which passes, but is no better than guessing one value for all (rev-vdW-DF2 was 30% off, mostly too low, and misses). Without Au and Ag r²SCAN+rVV10's error is 32%, which would miss. The 31 on bare oxides and graphite were 18% off, which passes (rev-vdW-DF2 was 29% off, and misses). The 20 prefactors of desorption were 1.5 decades off, mostly too high, which only just passes, but is no better than guessing one value for all. The 16 free-energy barriers to a first reaction on metals were 26% off, mostly too low, which misses (rev-vdW-DF2 was 26% off, mostly too low, and misses). The 14 free-energy barriers to a layer's decomposition on metals were 51% off, mostly too high, which misses, and is no better than guessing one value for all (rev-vdW-DF2 was 50% off, and misses). The worst was four times too high, in a perfect layer that left its fragments no free site, and 3 more layers gave no value. The 10 chances that a precursor reacts at a collision were 4.2 decades off, too high in 8, which misses, and is no better than guessing one value for all (rev-vdW-DF2 was 4.0 decades off, too high in 8, and misses). About half of those references are our estimates from the dose that saturates a face, whereas the calculation is for its best site. The 12 chances that H₂ or CH₄ reacts at a collision with a metal were 1.6 decades off, too high in 12, which passes (rev-vdW-DF2 was 1.0 decades off, too high in 10, and passes). The 43 full layers' densities were 27% off, which misses. On metals the outcome was right for 42 of 43 molecules that react on heating, and 18 of 27 that leave whole, which misses. Another 5 of its slowest cases hadn't ended. No rate was checked for a precursor of Mo, Ru or Hf, on a native oxide, or for any precursor on a layer. The SiOCH slab may not be in its lowest form. ", "definitions": "Energies are electronic ones, in eV, with no zero-point term. A binding energy, a top and a reaction energy count from the surface and the molecule apart, and are negative where they lie lower. A reaction's top is its highest saddle, or what stands in for one, and its products may lie higher still. Its barrier is that top above the whole molecule's bound state, as it's given. No barrier was searched between that state and the gas or a path's start, so the desorption barrier is taken as the binding's size. A reaction's values are those of the site where its path was followed, and its product may lie lower at another. A table of the fastest reaction's rates takes each method's own fastest at each temperature. But on a layer each reaction's way in from the gas was followed too, and gives the top where it's the harder step. A layer's loss counts from the intact layer, with any co-reactant apart. It's that of one of the better-held molecules, so a weaker one may go sooner, and the last ones later. A method that has no value for it is given r²SCAN+rVV10's in the fates. Those and the uptakes are a freshly dosed layer's, before any co-reactant. A star marks what is bound to the surface, and ·H a molecule or ligand that has taken up a hydrogen.", "rates": {"about": "Rates are by transition-state theory, from each named method's energies on r²SCAN+rVV10's structures, with a value for each temperature. The spread is the range of the methods' logarithms. rev-vdW-DF2 and optB88-vdW are close kin, so their agreement shows little. Gases are ideal, with their translation, rigid rotation, symmetry number and spin. Calculated vibrations are r²SCAN+rVV10's harmonic ones, of the whole molecule and of the surface's light atoms that it engages. A small imaginary one counts as real, and any under 50 cm⁻¹ is raised to that. Estimated vibrations come from a rule of ours, which turns a gas's rigid motions into soft vibrations and is fitted to calculated ones, so their prefactors are only typical ones. On 919 calculated states, most of them outside that fit, it misses the free energy's thermal part by 12% on average (about 13-fold in a rate at 280 °C), and by far more with bulky ligands, so it's shifted to match a like calculated state where there is one. For a bulky precursor that is bonded or reacting on an insulator's layer, that shift instead comes from fits of ours to how tightly its structure is held, made on about 4,000 calculated states. With each face left out in turn, they miss those states' thermal part by 5% on average (about threefold in a rate at 250 °C). They're less sure in the most crowded states, and at a top that is no saddle. On a conductor's layer the same fits are used, and are less sure, since they were made on insulators. They're corrected there by half of their mean miss on the clean face, for that precursor or else for others. Every site is taken to cover 0.2 nm², to match the calculated one, to ignore its neighbours and to trap each molecule that strikes it while it's empty. Desorption follows from that by detailed balance. “At once” marks a constant over kT/h, about 10¹³ s⁻¹, where this theory fails and no spread is given. A reaction's rate is how fast an unreacted site is converted for good, if that were its only reaction. A product can fall back until its by-product leaves, or until a further step uses it up, which is assumed to take a second. Only the time that a site spends unreacted is counted, so a rate can exceed that step's. A layer's group that leaves as a molecule counts as lost only once it's in the gas. An H atom that splits off an arriving molecule on a metal is assumed not to return. The rate includes the wait for a molecule, so it can't exceed the collisions, and methods that all reach that limit may still differ on the barrier. Tunnelling, other conformers and a weakly bound molecule's free gliding are left out, so the spread isn't the whole error. These are single steps on an ideal face, and not rates of growth.", "celsius": [150, 250, 350], "pressures_Pa": {"precursor": 10, "inhibitor": 100, "co-reactant": 100}}, "surfaces": {"Ru(0001)": {"is": "bare Ru(0001)", "work_function_eV": {"r²SCAN+rVV10": 5.15}}, "SiOCH": {"is": "methylated amorphous SiO₂ (a model of SiOCH), with 2.8 Si–CH₃ and 1.4 OH per nm²", "note": "This is one patch of 1.5 nm² of one glass, whose sites differ from each other and from other patches'. It has strained small rings, and hollows about 5 Å deep. Its methyls are all on top, where a real low-k film also has them inside, and often pores.", "slab's_band_edges_from_the_vacuum_eV": {"r²SCAN+rVV10": {"highest_filled": -7.73, "lowest_empty": -1.43}, "HSE06-D3(BJ)": {"highest_filled": -8.57, "lowest_empty": -1.24}}}}, "precursor_on_the_clean_surfaces": {"Ru(0001)": {"doubts": ["Some of these results are doubtful; see the notes after them."], "whole_molecule": {"held_by": "10 bonds between its C and the face's Ru, 3 bonds between its Ru and the face's Ru and 1 bond between its O and the face's Ru", "shortest_distances_Å": {"its C to the face's Ru": 2.0, "its Ru to the face's Ru": 2.66, "its O to the face's Ru": 2.19}, "its_most_stretched_bond": "Ru–C, by 61%", "bader_charge_of_the_bound_molecule_e": -1.39, "binding_energy_eV": {"r²SCAN+rVV10": -4.17, "rev-vdW-DF2": -3.54, "optB88-vdW": -3.2, "spread": "0.97 eV (23%)"}, "vibrations": "calculated", "desorption": {"log10_prefactor_per_second_at_250_C": 18.9, "log10_rate_constant_per_second": {"r²SCAN+rVV10": [-32.3, -22.5, -15.8], "rev-vdW-DF2": [-24.7, -16.3, -10.7], "optB88-vdW": [-20.7, -13.1, -8.0], "spread": [11.6, 9.4, 7.8]}}}, "fastest_reaction_by_r²SCAN+rVV10_at_250_C": {"equation": "Ru(tmm)(CO)₃ → C₇H₅O₃Ru* + H*, by C–H scission", "doubts": ["Its top is the highest structure on the lowest way through all that DFT's search calculated, and may be no true saddle.", "Some of these results are doubtful; see the notes after them."], "sort": "scission of one of its C–H bonds", "lengths_at_its_top_Å": {"C–H, parting": 1.57}, "bader_charge_of_the_gas's_atoms_at_its_end_e": -1.74, "reaction_energy_eV": {"r²SCAN+rVV10": -4.55, "rev-vdW-DF2": -3.88, "optB88-vdW": -3.49, "spread": "1.06 eV (23%)"}, "vibrations": "calculated", "log10_prefactor_per_second_at_250_C": 13.1, "notes_on_the_results": {"doubts": ["An approximate top stands in for its transition state, so its rate is rough."]}}, "other_reactions": [{"equation": "Ru(tmm)(CO)₃ → Ru(tmm)(CO)₂* + CO*", "doubts": ["Some of these results are doubtful; see the notes after them."], "r²SCAN+rVV10": {"reaction_energy_eV": -4.26}, "notes_on_the_results": {"doubts": ["At 250 °C its product mostly falls back.", "Its top has no imaginary vibration among the atoms that were moved, so it's very flat, or needs more of the face to move.", "Its reaction energy is that of a lower form of the product, to which no way was calculated."]}}], "notes_on_the_results": {"doubts": ["The bound molecule has a bond far longer than in the gas (Ru–C, by 61%), so it's only loosely called whole. Its binding, and the barriers that count from it, are those of a molecule that has already opened or partly come apart."]}}, "SiOCH": {"cell": "1.45 nm², 109 atoms before the gas, 1×1 k-points and 540 eV", "whole_molecule": {"held_by": "1 hydrogen bond between its O and the face's H", "shortest_distances_Å": {"its O to the face's H": 2.1}, "bader_charge_of_the_bound_molecule_e": 0.0, "binding_energy_eV": {"r²SCAN+rVV10": -0.62, "rev-vdW-DF2": -0.55, "optB88-vdW": -0.78, "HSE06-D3(BJ)": -0.7, "ωB97M-V": -0.64, "spread": "0.23 eV (37%)"}, "vibrations": "calculated", "desorption": {"log10_prefactor_per_second_at_250_C": 17.4, "log10_rate_constant_per_second": {"r²SCAN+rVV10": [11.4, 12.6, "at once"], "rev-vdW-DF2": [12.3, "at once", "at once"], "optB88-vdW": [9.5, 11.0, 12.0], "HSE06-D3(BJ)": [10.5, 11.8, 12.7], "ωB97M-V": [11.2, 12.4, "at once"], "spread": [2.8, null, null]}}}, "fastest_reaction_by_r²SCAN+rVV10_at_250_C": {"equation": "O–H* + Ru(tmm)(CO)₃ → O–Ru(CO)₃(tmm·H)*", "doubts": ["Some of these results are doubtful; see the notes after them."], "sort": "addition of the face's O–H to its tmm ligand and its Ru", "lengths_at_its_top_Å": {"O–H, parting": 0.99, "H–C, forming": 1.87, "Ru–O, forming": 2.7}, "bader_charge_of_the_gas's_atoms_at_its_end_e": 0.73, "reaction_energy_eV": {"r²SCAN+rVV10": -0.94, "rev-vdW-DF2": -0.77, "optB88-vdW": -1.09, "HSE06-D3(BJ)": -0.95, "ωB97M-V": -1.05, "spread": "0.32 eV (34%)"}, "vibrations": "calculated", "log10_prefactor_per_second_at_250_C": 13.0, "notes_on_the_results": {"doubts": ["By r²SCAN+rVV10 at 250 °C its product mostly falls back, so its rate rests on the assumed further step, and would be higher if that is quicker.", "Its saddle is very loose, or another motion's.", "Its reaction energy is that of a lower form of the product, to which no way was calculated."]}}, "other_reactions": [{"equation": "Ru(tmm)(CO)₃ → Ru(tmm)(CO)₂* + CO", "r²SCAN+rVV10": {"reaction_energy_with_the_by_product_in_the_gas_eV": 1.17}}]}}, "inhibitor_on_the_clean_surfaces": {"Ru(0001)": {"whole_molecule": {"held_by": "1 bond between its O and the face's Ru", "shortest_distances_Å": {"its O to the face's Ru": 2.14}, "its_most_stretched_bond": "O–H, by 4%", "bader_charge_of_the_bound_molecule_e": -0.05, "binding_energy_eV": {"r²SCAN+rVV10": -1.27, "rev-vdW-DF2": -1.04, "optB88-vdW": -1.12, "spread": "0.23 eV (18%)"}, "vibrations": "calculated", "desorption": {"log10_prefactor_per_second_at_250_C": 17.3, "log10_rate_constant_per_second": {"r²SCAN+rVV10": [2.9, 5.7, 7.5], "rev-vdW-DF2": [5.6, 7.9, 9.4], "optB88-vdW": [4.7, 7.2, 8.8], "spread": [2.7, 2.2, 1.9]}}}, "fastest_reaction_by_r²SCAN+rVV10_at_250_C": {"equation": "nPrCOOH → C₄H₇O₂* + H*, by C–H scission", "doubts": ["Some of these results are doubtful; see the notes after them."], "sort": "scission of one of its C–H bonds", "lengths_at_its_top_Å": {"C–H, parting": 1.44}, "bader_charge_of_the_gas's_atoms_at_its_end_e": -0.74, "vibrations": "calculated", "log10_prefactor_per_second_at_250_C": 12.0, "notes_on_the_results": {"doubts": ["Its reaction energy is that of a lower form of the product, to which no way was calculated."]}}, "other_reactions": [{"equation": "nPrCOOH → C₄H₇O₂* + H*, by O–H scission", "doubts": ["Some of these results are doubtful; see the notes after them."], "notes_on_the_results": {"doubts": ["Its reaction energy is that of a lower form of the product, to which no way was calculated."]}}]}, "SiOCH": {"cell": "1.45 nm², 109 atoms before the gas, 1×1 k-points and 540 eV", "whole_molecule": {"held_by": "1 hydrogen bond between its O and the face's H and 1 hydrogen bond between its H and the face's O", "shortest_distances_Å": {"its O to the face's H": 1.73, "its H to the face's O": 1.87}, "bader_charge_of_the_bound_molecule_e": 0.01, "binding_energy_eV": {"r²SCAN+rVV10": -0.97, "rev-vdW-DF2": -0.91, "optB88-vdW": -1.12, "HSE06-D3(BJ)": -1.0, "ωB97M-V": -0.97, "spread": "0.21 eV (22%)"}, "vibrations": "calculated", "desorption": {"log10_prefactor_per_second_at_250_C": 17.9, "log10_rate_constant_per_second": {"r²SCAN+rVV10": [7.7, 9.6, 11.0], "rev-vdW-DF2": [8.3, 10.1, 11.4], "optB88-vdW": [5.8, 8.1, 9.7], "HSE06-D3(BJ)": [7.3, 9.3, 10.7], "ωB97M-V": [7.6, 9.6, 10.9], "spread": [2.5, 2.0, 1.7]}}}, "fastest_reaction_by_r²SCAN+rVV10_at_250_C": {"equation": "OH* + nPrCOOH → C₄H₇O₂* + H₂O", "sort": "condensation of its O–H with the face's O–H group", "lengths_at_its_top_Å": {"O–H, parting": 1.16, "Si–O, parting": 1.79, "H–O, forming": 1.23, "Si–O, forming": 1.82}, "reaction_energy_with_the_by_product_in_the_gas_eV": {"r²SCAN+rVV10": -0.05, "rev-vdW-DF2": 0.0, "optB88-vdW": -0.19, "HSE06-D3(BJ)": -0.08, "ωB97M-V": -0.13, "spread": "0.19 eV"}, "desorption_barrier_of_the_by_product_eV": {"r²SCAN+rVV10": 0.4, "rev-vdW-DF2": 0.37, "optB88-vdW": 0.43, "HSE06-D3(BJ)": 0.4, "ωB97M-V": 0.37, "spread": "0.06 eV (15%)"}, "vibrations": "calculated", "log10_prefactor_per_second_at_250_C": 12.1}, "other_reactions": [{"equation": "nPrCOOH → C₄H₇O₂* + H*, by O–H scission, opening one of the face's Si–O bonds", "doubts": ["Some of these results are doubtful; see the notes after them."], "notes_on_the_results": {"doubts": ["At 250 °C its product mostly falls back.", "Its reaction energy is that of a lower form of the product, to which no way was calculated."]}}]}}, "inhibitor_layers": {"Ru(0001)": {"form": "a layer of C₄H₇O₂ from nPrCOOH, held by O–Ru bonds (nPrCOOH → C₄H₇O₂* + ½ H₂)", "molecules_in_the_cell": 10, "molecules_per_nm2": 6.3, "height_Å": 6.6, "bonds_to_the_face": {"O–Ru": {"for_each_molecule": 2.0, "mean_Å": 2.09}}, "share_of_the_face_hidden_from_above": 1.0, "widest_opening_from_above_Å": 0.0, "widest_opening_with_one_missing_Å": 1.8, "energy_of_adding_the_first_eV": {"r²SCAN+rVV10": -1.7, "rev-vdW-DF2": -1.46, "optB88-vdW": -1.58, "spread": "0.24 eV (14%)"}, "loss_by_heat": {"equation": "C₄H₇O₂* → C₄H₇O* + O*", "doubts": ["An acid's layer on a metal may also decompose by C–H scission, which wasn't searched, and so may go far sooner than this.", "Some of these results are doubtful; see the notes after them."], "reaction_energy_eV": {"r²SCAN+rVV10": 1.13, "rev-vdW-DF2": 0.97, "optB88-vdW": 1.03, "spread": "0.16 eV (14%)"}, "vibrations": "calculated and estimated", "log10_rate_of_crossing_its_top_per_molecule_per_second": {"r²SCAN+rVV10": [-4.8, -1.4, 1.0], "rev-vdW-DF2": [-2.0, 0.9, 2.9], "optB88-vdW": [-3.1, 0.0, 2.1], "spread": [2.8, 2.3, 1.9]}, "notes_on_the_results": {"doubts": ["By r²SCAN+rVV10 at 250 °C its product mostly falls back, so its rate of crossing is an upper limit on its decomposing by this path.", "In C₄H₇O₂* → C₄H₇O* + O* nothing was followed to the gas. Its products lie where the path ended, which may be far above their lowest places. So the molecule may decompose nearly as fast as it crosses that top."]}}}, "SiOCH": {"form": "a layer of C₄H₇O₂ from nPrCOOH, held by O–Si bonds, in place of some of the face's OH (nPrCOOH + OH* → C₄H₇O₂* + H₂O)", "doubts": ["Some of these results are doubtful; see the notes after them."], "molecules_in_the_cell": 1, "molecules_per_nm2": 0.7, "height_Å": 2.2, "bonds_to_the_face": {"O–Si": {"for_each_molecule": 1.0, "mean_Å": 1.66}}, "share_of_the_face_hidden_from_above": 0.2, "widest_opening_from_above_Å": 10.1, "face's_protons_left_in_the_cell": {"O–H": 1}, "energy_of_adding_the_first_eV": {"r²SCAN+rVV10": -0.14, "rev-vdW-DF2": -0.1, "optB88-vdW": -0.26, "HSE06-D3(BJ)": -0.16, "ωB97M-V": -0.21, "spread": "0.16 eV (114%)"}, "loss_by_H₂": {"equation": "C₄H₇O₂* + H₂ → nPrCOOH + H*", "reaction_energy_with_the_by_product_in_the_gas_eV": {"r²SCAN+rVV10": 1.22, "rev-vdW-DF2": 1.07, "optB88-vdW": 1.29, "HSE06-D3(BJ)": 1.11, "ωB97M-V": 1.23, "spread": "0.22 eV (18%)"}, "vibrations": "calculated", "log10_rate_per_molecule_per_second": {"r²SCAN+rVV10": [-14.4, -11.0, -8.7], "rev-vdW-DF2": [-13.9, -10.6, -8.4], "optB88-vdW": [-14.7, -11.3, -9.0], "HSE06-D3(BJ)": [-13.6, -10.4, -8.2], "ωB97M-V": [-16.5, -12.8, -10.2], "spread": [2.9, 2.4, 2.0]}}, "notes_on_the_results": {"doubts": ["Molecules in another form might fill that."]}}}, "precursor_on_a_full_layer": {"Ru(0001)": {"note": "These take the layer as given, though r²SCAN+rVV10 doesn't show it to stay at 350 °C.", "whole_molecule": {"held_by": "no bond or hydrogen bond, going by distances", "shortest_distances_Å": {"its O to an inhibitor's H": 2.64}, "height_of_its_Ru_above_the_undisturbed_layer's_highest_heavy_atom_Å": 3.8, "bader_charge_of_the_bound_molecule_e": -0.01, "binding_energy_eV": {"r²SCAN+rVV10": -0.35, "rev-vdW-DF2": -0.29, "optB88-vdW": -0.46, "spread": "0.17 eV (49%)"}, "vibrations": "estimated", "desorption": {"log10_rate_constant_per_second": {"r²SCAN+rVV10": ["at once", "at once", "at once"], "rev-vdW-DF2": ["at once", "at once", "at once"], "optB88-vdW": ["at once", "at once", "at once"]}}}}, "SiOCH": {"cell": "1.45 nm², with 120 atoms in the slab and its layer, 1×1 k-points and a cutoff of 540 eV", "whole_molecule": {"held_by": "no bond or hydrogen bond, going by distances", "shortest_distances_Å": {"its H to the face's Si": 2.94}, "height_of_its_Ru_above_the_undisturbed_layer's_highest_heavy_atom_Å": 1.0, "bader_charge_of_the_bound_molecule_e": -0.01, "binding_energy_eV": {"r²SCAN+rVV10": -0.57, "rev-vdW-DF2": -0.48, "optB88-vdW": -0.73, "HSE06-D3(BJ)": -0.63, "ωB97M-V": -0.59, "spread": "0.25 eV (44%)"}, "vibrations": "estimated", "desorption": {"log10_rate_constant_per_second": {"r²SCAN+rVV10": [12.1, "at once", "at once"], "rev-vdW-DF2": ["at once", "at once", "at once"], "optB88-vdW": [10.2, 11.6, 12.5], "HSE06-D3(BJ)": [11.3, 12.6, "at once"], "ωB97M-V": [11.8, 12.9, "at once"]}}}, "fastest_reaction_by_r²SCAN+rVV10_at_250_C": {"equation": "Ru(tmm)(CO)₃ → Ru(tmm)(CO)₂* + CO", "doubts": ["Some of these results are doubtful; see the notes after them."], "sort": "loss of its CO to the gas", "lengths_at_its_top_Å": {"Ru–C, parting": 2.79, "Ru–O, forming": 2.71}, "reaction_energy_with_the_by_product_in_the_gas_eV": {"r²SCAN+rVV10": 1.05, "rev-vdW-DF2": 1.13, "optB88-vdW": 0.86, "HSE06-D3(BJ)": 0.99, "ωB97M-V": 0.71, "spread": "0.42 eV (40%)"}, "desorption_barrier_of_the_by_product_eV": {"r²SCAN+rVV10": 0.19, "rev-vdW-DF2": 0.17, "optB88-vdW": 0.26, "HSE06-D3(BJ)": 0.21, "ωB97M-V": 0.2, "spread": "0.09 eV (47%)"}, "vibrations": "estimated", "log10_prefactor_per_second_at_250_C": 13.3, "notes_on_the_results": {"doubts": ["Its saddle wasn't followed down to the reactants and the products."]}}, "other_reactions": [{"equation": "O–H* + Ru(tmm)(CO)₃ → O–Ru(CO)₃(tmm·H)*", "notes_on_the_results": {"doubts": ["At 250 °C its product mostly falls back."]}}, {"equation": "[C₄H₇O₂]* + Ru(tmm)(CO)₃ → [C₄H₇O₂]Ru(tmm)(CO)₂* + CO, where the inhibitor's group is in square brackets", "doubts": ["Some of these results are doubtful; see the notes after them."], "r²SCAN+rVV10": {"reaction_energy_with_the_by_product_in_the_gas_eV": 1.12}, "notes_on_the_results": {"doubts": ["Its saddle wasn't followed down to the reactants and the products."]}}]}}, "precursor_on_a_layer_with_one_molecule_missing": {"Ru(0001)": {"note": "These take the layer as given, though r²SCAN+rVV10 doesn't show it to stay at 350 °C.", "not_searched": ["The products of scission of its Ru–CO bond didn't keep their bonds as DFT relaxed them."], "whole_molecule": {"held_by": "no bond or hydrogen bond, going by distances", "shortest_distances_Å": {"its O to an inhibitor's H": 2.55}, "height_of_its_Ru_above_the_undisturbed_layer's_highest_heavy_atom_Å": 3.5, "bader_charge_of_the_bound_molecule_e": -0.01, "binding_energy_eV": {"r²SCAN+rVV10": -0.38, "rev-vdW-DF2": -0.29, "optB88-vdW": -0.47, "spread": "0.18 eV (47%)"}, "vibrations": "estimated", "desorption": {"log10_rate_constant_per_second": {"r²SCAN+rVV10": ["at once", "at once", "at once"], "rev-vdW-DF2": ["at once", "at once", "at once"], "optB88-vdW": ["at once", "at once", "at once"]}}}}, "SiOCH": "The cell holds one molecule, so this is the clean surface."}, "comparison": {"about": "These are calculated steps on ideal slabs, and no forecast of whether or where a film grows, even where the methods agree. A rule that we built on such steps called 22 of 50 published cases of selective deposition rightly (44%), where always saying “no selectivity” gets 25. What follows comes from the same states as the rates above. The precursor's uptake is how often an empty site gains it for at least a second. Where the bound molecule stays that long, every collision is assumed to count, less any that a calculated saddle before that state turns back. Otherwise it's the collisions times the chance of its likeliest reaction that leaves its central atom there. It has a range where a product can fall back or carry that atom off, or where the whole molecule, if it ignored its neighbours, would fill most sites but leaves within a second, as the further step that uses that state up takes a second or no time. Where r²SCAN+rVV10 has a by-product leave within that second, its calculated exit is the further step, and gives no range. By our own criterion the inhibitor stays where a lone molecule takes the layer's form within 100 s at 100 Pa, and then can't return to the gas within a second. A form that loses an H to a metal, or an acidic one to a bare metallic nitride's N or a metal's adsorbed O (whose hop to the metal is assumed), stays instead unless it's over 0.2 eV uphill in free energy, with that H adsorbed or gone as H₂ at 0.1 Pa, and always where we lack the H's energy. The layer is then taken to be complete, unless heat removes one of its molecules, or takes one over the top of a scission on a metal (other than a β hydrogen's), within a second, which may only thin it, and the precursor then has no rate. Nor has it where a form that wouldn't last crosses such a top, or loses one of two fragments other than H, sooner than it returns to the gas. Otherwise, where no form stays the surface is taken to be clean, though a few molecules may still break there, and where only another form does, whose layer wasn't calculated, the precursor has no rate. A layer is full by our own cut-off on what a further molecule gains, and a missing molecule's site is as it was before the inhibitor came. Further bonds, cross-links and reactions of a molecule's leftover ligands are left out, and only a few sorts of loss were searched. A form that has given off a by-product is assumed not to return, though on a hydroxylated oxide it might, by taking a neighbouring OH's proton.", "the_inhibitor's_fate": {"Ru(0001)": {"note": "These leave out a possible way of decomposing, which wasn't searched.", "r²SCAN+rVV10": ["stays", "stays", "thins or decomposes"], "rev-vdW-DF2": ["stays", "thins or decomposes", "thins or decomposes"], "optB88-vdW": ["stays", "thins or decomposes", "thins or decomposes"]}, "SiOCH": {"note": "These leave out its decomposition, which has no calculated rate.", "r²SCAN+rVV10": ["stays", "stays", "stays"], "rev-vdW-DF2": ["stays", "stays", "stays"], "optB88-vdW": ["stays", "stays", "stays"], "HSE06-D3(BJ)": ["stays", "stays", "stays"], "ωB97M-V": ["stays", "stays", "stays"]}}, "log10_of_the_precursor's_uptake_on_Ru(0001)_over_that_on_SiOCH": {"without the inhibitor": {"r²SCAN+rVV10": [11.0, 10.3, "8.9 to 11.4"], "rev-vdW-DF2": [11.2, "9.9 to 11.8", "9.0 to 12.7"], "optB88-vdW": [8.2, "7.5 to 8.8", "7.0 to 10.2"], "spread": [3.0, 3.0, 2.5]}}, "at_250_C": {"the inhibitor": "By r²SCAN+rVV10, on Ru(0001) the inhibitor stays, and on SiOCH it stays. On Ru(0001) heat breaks up a better-held molecule of the layer in very roughly 10^1 s (C₄H₇O₂* → C₄H₇O* + O*, +1.1 eV), though its fragments lie so high, where its path ended, that they would nearly always rejoin. What that leaves can differ from the calculated gap. On Ru(0001) the layer may decompose far sooner than calculated, by a scission that wasn't searched. On Ru(0001) no rate is given for the layer's loss by H₂. On SiOCH the layer that we call full hides only 20% of the face, not counting any groups of the face's own. On SiOCH no rate is given for the layer's loss by heat. By rev-vdW-DF2 and optB88-vdW, on Ru(0001) it thins or decomposes. The film's own surface is like Ru(0001), so in this model further doses of the inhibitor would fare on the film as they do there.", "without the inhibitor": "By r²SCAN+rVV10, on Ru(0001) the precursor binds by 4.2 eV and stays, and is assumed to be taken up at every collision, which is an upper limit, as any barrier on its way in is left out. On Ru(0001) its bound state already has a bond far longer than in the gas, and so is partly reacted. On SiOCH the precursor is taken up by reacting (O–H* + Ru(tmm)(CO)₃ → O–Ru(CO)₃(tmm·H)*), at about 10^-6 s⁻¹. On SiOCH that reaction may have an easier way than the one that is given, so the rate may be too low. Its calculated uptake is at least tenfold faster on Ru(0001) by all 3 methods."}}, "run_times": {"about": "Measured hours of all the calculations that this pair draws on, most of which other records share. A card is a GPU.", "programs": ["dft", "dft", "PET-MAD-S 1.6.0", "dft-python", "simple-dftd3 1.7"], "r²SCAN+rVV10": {"core_hours": 1895.01}, "rev-vdW-DF2": {"core_hours": 330.37}, "optB88-vdW": {"core_hours": 376.88}, "HSE06-D3(BJ)": {"core_hours": 26.96, "card_hours": 0.09}, "ωB97M-V": {"core_hours": 158.68, "card_hours": 0.18}, "searches, and other runs": {"core_hours": 1134.71, "card_hours": 0.26}}}